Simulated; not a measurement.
{"formula": "Ca2Cu2In", "space_group": "Immm", "property": "electric field gradients and quadrupole couplings", "method": {"name": "r²SCAN", "program": "dft", "known_error": "In our tests on 74 crystals, 83 quadrupole couplings of various elements lay typically 10% from the measured ones, and within 25% four times in five, though small ones can be far off."}, "notes": ["The gradients are for atoms at rest. Vzz is the tensor's principal value of largest size. A coupling is the size of eQVzz/h, for the isotope's tabulated quadrupole moment Q (Stone, IAEA, INDC(NDS)-0833, 2021).", "Spin–orbit coupling is left out, which can move the gradients at and beside In. In our tests it moved some heavy elements' by next to nothing, and Bi's in Bi₂Se₃ by over half."], "caution": "Some of these results are doubtful; see the notes after them.", "structure": {"cell": {"a": 4.347, "b": 5.742, "c": 8.93}, "sites": [["Ca", "4i", 0, 0, 0.2981], ["Cu", "4g", 0, 0.285, 0], ["In", "2b", 0, 0.5, 0.5]], "relaxed_in": "r²SCAN", "starting_structure": "a calculated one from the Open Quantum Materials Database"}, "values": {"sites": {"Ca": {"Vzz_1e21_V_per_m2": 1.09, "asymmetry": 0.36, "isotope": "43Ca", "quadrupole_coupling_size_MHz": 1.08, "highest_NQR_line_MHz": 0.228}, "Cu": {"Vzz_1e21_V_per_m2": 5.27, "asymmetry": 0.27, "Vzz_axis": "along c", "isotope": "63Cu", "quadrupole_coupling_size_MHz": 28.0, "highest_NQR_line_MHz": 14.2}, "In": {"Vzz_1e21_V_per_m2": -3.15, "asymmetry": 0.07, "isotope": "115In", "quadrupole_coupling_size_MHz": 58.9, "highest_NQR_line_MHz": 9.8}}}, "ground_state": {"method": "r²SCAN", "program": "dft", "energy_above_hull_meV_per_atom": 22, "magnetic_order": "none"}, "notes_on_the_results": {"notes": ["By Löwdin's projections, Cu's d orbitals hold 9.77 electrons, and dxy + dx²−y² − (dxz + dyz)/2 − dz² is −0.02, with z along the axis of Vzz. These counts move charge from anions to cations, so they compare only between sites with like neighbours, and to about 0.03 electron. A positive imbalance makes Vzz more positive, but uneven p orbitals, which aren't counted, often outweigh it.", "At Ca and In, a coarser mesh of k-points may change the gradient by up to a quarter, or by 0.04 × 10²¹ V/m² where it is small."]}, "run_times": {"this_property": ["r²SCAN single point with electric field gradients (5 atoms, 3,645 k-points): 13 s on 16 vCPUs (AMD EPYC).", "r²SCAN single point with electric field gradients (5 atoms, 1,600 k-points): 23 s on 4 vCPUs (AMD EPYC).", "r²SCAN single point (5 atoms, 864 k-points): 21 s on 4 vCPUs (AMD EPYC).", "Together these used 6.4 vCPU-minutes."]}}